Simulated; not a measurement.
{"formula": "Na4ScNp3S8", "space_group": "R-3m", "property": "refractive index and optical absorption", "method": {"name": "r²SCAN by independent particles, moved to HSE06's gap, without excitons, local fields, phonons or spin–orbit coupling", "program": "dft", "known_error": "In our test on PbTe, whose gap spin–orbit coupling nearly closes, this method falsely made it a solar cell of 28% efficiency."}, "notes": ["Spin–orbit coupling, which is left out, splits a partly filled f shell, and may change the gap and this spectrum markedly.", "The onsets share the error of HSE06's gap. We have no test on such magnets, and in our tests on four magnetic dioxides of actinides HSE06 missed the measured gap by 0.3 eV on average.", "The remaining notes are on the crystal's structure and ground state.", "A partly filled 5f shell has several states in r²SCAN, and a calculation can end in one that is up to 0.1 eV per atom above the lowest, with another gap and another ranking of the magnetic orders.", "The ground state's moments on neptunium are the spins alone, without the orbital moments that spin–orbit coupling brings. The real moments on neptunium, and their order, may be quite different, or they may vanish.", "r²SCAN puts the filled 5f levels of neptunium too high and the empty ones too low, so the real gap may be much wider than r²SCAN's.", "The ground state's two gaps alone don't show whether spin–orbit coupling has inverted the bands.", "With spin–orbit coupling a gap in r²SCAN is usually too narrow, unless the bands are inverted, so it needn't be nearer the real one than the gap without.", "r²SCAN can choose the wrong magnetic order, or give one to a crystal that really has none."], "caution": "Some of these results are doubtful; see the notes after them.", "values": {"refractive_index_at_long_wavelengths": 2.58, "electronic_permittivity": 6.68, "refractive_index_at_589_nm": 2.98, "refractive_index_at_589_nm_by_polarisation": {"across c": 3.31, "along c": 2.33}, "birefringence_at_long_wavelengths": 0.557, "birefringence_at_589_nm": 0.976, "abbe_number": null, "onset_of_direct_absorption_at_1_per_μm_eV": 1.26, "onset_above_band_gap_eV": 0.14, "onset_of_direct_absorption_at_10_per_μm_eV": 1.73, "direct_absorption_at_589_nm_per_μm": 25, "efficiency_of_an_ideal_solar_cell_0.5_μm_thick_by_direct_absorption_percent": 29.2}, "structure": {"cell": {"a": 8.046, "c": 19.771}, "sites": [["Na", "3a", 0, 0, 0], ["Na", "9e", 0.5, 0, 0], ["Sc", "3b", 0, 0, 0.5], ["Np", "9d", 0.5, 0, 0.5], ["S", "6c", 0, 0, 0.2448], ["S", "18h", 0.1582, 0.8418, 0.5753]], "relaxed_in": "r²SCAN", "starting_structure": "a calculated one from the Alexandria database"}, "ground_state": {"method": "r²SCAN", "program": "dft", "energy_above_hull_meV_per_atom": 14, "magnetic_order": "ferromagnetic", "kind_of_order_is_decided_in_this_method": false}, "notes_on_the_results": {"notes": ["Spin–orbit coupling takes much of r²SCAN's gap, so this spectrum, which lacks it, may be far from the real one.", "Every transition is moved up by 0.76 eV, which makes the least direct gap 1.12 eV, as in HSE06. That is also its band gap. The calculated cell is nearly 4 copies of a smaller one, whose bands it folds together, so the least direct gap here may be an indirect gap of that smaller cell.", "The transition across r²SCAN's least direct gap, at Γ in this cell's folded zone, is weak: its Kane energy 2|p|²/m is 0.15 eV, as a mean over polarisations (0.23 across c and 0.00 along c). That is summed over the 2 transitions within about 0.03 eV of the lowest. The first transition at that point whose mean Kane energy is 1 eV or more lies 0.37 eV higher.", "Some polarisation reaches 1 per μm at 1.20 eV, and at 1.91 eV all of them do, a spread of 0.71 eV. By axis, it is first reached at 1.20 eV across c and 1.91 eV along c.", "Up to 8 eV, the mean ε₂, smoothed by 0.1 eV, has peaks of 6.3 at 2.2 eV, 4.8 at 4.4 eV and 5.6 at 6.0 eV.", "Light of 589 nm lies above the direct gap, so the index there is the real part of a complex one, which we haven't tested and which can change fast with the wavelength. The mean index doesn't rise from 656 nm to 486, where it is 2.91 and 2.08, so it has no Abbe number.", "Sunlight (AM1.5G) offers 43.9 mA/cm² above the band gap of 1.12 eV, of which a film 500 nm thick on a mirror, with no reflection at its front, absorbs 38.6. With only the radiative loss of a perfect absorber with that gap, a film's efficiency would be 29.2%. That is as uncertain as the absorption near the edge.", "The shift exceeds the gap that it corrects, so the strength of the absorption near the edge is uncertain. Where that absorption is strong, the index is uncertain too, even at long wavelengths. In a magnet one shift for all transitions is crude, and those within an ion's own shell, which colour many such crystals, are missing. With Np, spin–orbit coupling could lower the edge by anything from almost nothing to about 1.2 eV, and no value from this spectrum is corrected for that. If p, d or f levels of Np form a band edge, spin–orbit coupling mixes them, which can brighten a weak or forbidden transition, though not one that parity forbids, and can shrink the spread between polarisations. r²SCAN misplaces the f levels of Np, so the transitions from or to them are unreliable.", "The remaining notes are on the crystal's structure and ground state.", "The magnetic order is undecided, since the lowest states are too close to rank with confidence.", "The gap depends on the order: in r²SCAN and on the same k-points, another state, with opposed spins and no net moment, has a gap that is 0.12 eV wider."]}, "run_times": {"this_property": ["HSE06 single point with band energies, 2 runs (16 atoms, 3×3×3 k-mesh, bands at 3 k-points, spin-polarised): 6.3 to 8.4 min each on 16 vCPUs (Intel Xeon).", "PBEsol+U single point, 2 runs (16 atoms, 2×2×2 k-mesh, spin-polarised): 13 s to 2.7 min each on 4 vCPUs (Intel Xeon).", "PBEsol+U search for the lowest filling of the orbitals (16 atoms, 2×2×2 k-mesh, spin-polarised, light settings): 1.9 min on 4 vCPUs (Intel Xeon).", "r²SCAN single point with independent-particle optics, 2 runs (16 atoms, 128 k-points, spin-polarised): 67 s (1 k-point for the optics, 62 empty bands) and 9.9 min (110 empty bands, k·p interpolation between the k-points) on 16 vCPUs (Intel Xeon).", "Together these used 7.2 vCPU-hours."]}}